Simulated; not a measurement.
{"formula": "RbFe(SO4)2", "space_group": "P-3", "property": "electronic permittivity and Born charges", "method": {"name": "HSE06 perturbation theory, with the ions held, on the structure from r²SCAN+U (U = 2.5 eV on Fe), in its magnetic order and averaged over that order's domains", "program": "dft", "known_error": "In our tests of HSE06 on 15 magnetic insulators, beside four in which it gave no value or didn't finish, the electronic permittivity was typically 6% from the measured one, and no crystal's mean error was much over 10%, except in two compounds of Eu, whose values were 20 and 51% too high."}, "notes": ["The indices and the reflectance, at normal incidence, hold well below the gap and above the vibrations, and the polarisability is by Clausius and Mossotti's relation. A single permittivity is a mean over directions, and the single index and the reflectance follow from the mean electronic permittivity. The principal indices are listed lowest first, and the birefringence is their spread.", "Tensors have x along a and y in the plane of a and b, and a Born tensor is that of the atom at its site's listed position, with a row for each direction of the field. An element's sites are numbered in the structure's order.", "The structure's stability wasn't tested in HSE06.", "The remaining notes are on the crystal's structure and ground state.", "In our tests on oxides, the gap in r²SCAN with a U missed measured ones by 0.5 eV on average, and was about as often too wide as too narrow.", "r²SCAN+U can choose the wrong magnetic order, or give one to a crystal that really has none."], "structure": {"cell": {"a": 4.871, "c": 8.328}, "sites": [["Rb", "1a", 0, 0, 0], ["Fe", "1b", 0, 0, 0.5], ["S", "2d", "1/3", "2/3", 0.2964], ["O", "2d", "1/3", "2/3", 0.1222], ["O", "6g", 0.0703, 0.36, 0.3569]], "relaxed_in": "r²SCAN+U (U = 2.5 eV on Fe)", "starting_structure": "a calculated one from the Materials Cloud three-dimensional crystals database, as copied in the data set Massive Atomic Diversity"}, "values": {"electronic_permittivity": 2.73, "refractive_index": 1.65, "principal_refractive_indices": [1.609, 1.673, 1.673], "birefringence": 0.064, "reflectance_below_the_gap": 0.06, "electronic_polarisability_Å3_per_formula_unit": 14.9, "electronic_permittivity_tensor": [[2.8, 0, 0], [0, 2.8, 0], [0, 0, 2.59]], "born_charges_e": [{"site": "Rb", "mean": 1.3, "tensor": [[1.22, 0.01, 0], [-0.01, 1.22, 0], [0, 0, 1.46]]}, {"site": "Fe", "mean": 3.94, "tensor": [[4.34, 0.77, 0], [-0.77, 4.34, 0], [0, 0, 3.15]]}, {"site": "S", "mean": 4.19, "tensor": [[4.42, -0.86, 0], [0.86, 4.42, 0], [0, 0, 3.72]]}, {"site": "O1", "mean": -1.46, "tensor": [[-1.1, 0.11, 0], [-0.11, -1.1, 0], [0, 0, -2.18]]}, {"site": "O2", "mean": -1.78, "tensor": [[-1.1, -0.1, 0.04], [-0.34, -2.97, 1.02], [0.06, 0.72, -1.28]]}]}, "ground_state": {"method": "r²SCAN+U", "program": "dft", "energy_above_hull_meV_per_atom": 0, "magnetic_order": "antiferromagnetic"}, "run_times": {"this_property": ["HSE06 single point (24 atoms, 16 k-points, spin-polarised): 44 s on 16 vCPUs (AMD EPYC).", "HSE06 DFPT permittivity and Born charges with their ground state (24 atoms, 16 k-points, further k-points of its own for the field's response, spin-polarised): 5.0 min on 32 vCPUs (AMD EPYC).", "Together these used 2.8 vCPU-hours."]}}